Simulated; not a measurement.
{"formula": "SmCrO3", "space_group": "Pnma", "property": "relaxed structure and ground state", "method": {"name": "r²SCAN0", "program": "our DFT code", "in_general": "The crystal is relaxed with density functional theory in our DFT code, a plane-wave PAW code, using r²SCAN0, a hybrid of r²SCAN with a quarter of exact exchange, with spin. DFT starts from a learned potential's guess (PET-MAD or PET-OMat) where that lies near the starting structure, and from the starting structure too where the guess goes far. A few collinear magnetic orders are tried wherever a moment survives, and the relaxation keeps the starting symmetry unless such an order lowers it. All this is at 0 K, for perfectly ordered crystals, without zero-point energy, spin–orbit coupling, a Hubbard U or long-range dispersion forces. Here r²SCAN relaxes each crystal first and searches its magnetic orders. r²SCAN0 then relaxes it again on a coarser k-mesh, and its energy is corrected to the usual mesh by the change that r²SCAN shows between the two. In HSE06, where we tested it, that leaves an error of about 2 meV per atom in an insulator, and up to 20 in a metal. Where both functionals give a crystal no moments and a gap of over 0.15 eV, and r²SCAN shows that the coarser mesh displaces its structure, that is corrected in the same way.", "caveats": ["Sm's empty 4f level may really lie below the conduction band, and narrow the gap.", "Holding 4f in the core can leave false steps in formation energy against La and Lu, which keep it in the valence. We haven't measured them in r²SCAN0. A frozen 4f shell overstates the lanthanides' contraction. In our r²SCAN tests against measured cells, insulators' volumes were typically 2% too large with Pr or Nd and 1 to 2% too small with Dy to Tm, against 0.5% too large with Y, La or Lu.", "Our PAW files hold the 4f electrons of Sm in the core, as those of a trivalent ion, so its 4f moments and levels are left out unless a method treats that shell by name."]}, "notes": ["Sm is calculated as trivalent, with its 4f electrons held in the core, so their moment and levels are left out. Its PAW file is pslibrary's, regenerated by Quantum ESPRESSO 7.5's atomic code with an added f projector that was set by agreement with VASP."], "structure": {"cell": {"a": 5.496, "b": 7.611, "c": 5.33}, "sites": [["Sm", "4c", 0.0546, 0.25, 0.4866], ["Cr", "4a", 0, 0, 0], ["O", "4c", 0.4757, 0.25, 0.5887], ["O", "8d", 0.2059, 0.5467, 0.704]], "relaxed_in": "r²SCAN0", "starting_structure": "a calculated one from the Materials Project", "before_relaxation": {"space_group": "Pnma", "cell": {"a": 5.547, "b": 7.654, "c": 5.352}, "sites": [["Sm", "4c", 0.058, 0.25, 0.4856], ["Cr", "4a", 0, 0, 0], ["O", "4c", 0.474, 0.25, 0.5926], ["O", "8d", 0.2038, 0.5486, 0.7014]]}}, "values": {"volume_Å3_per_atom": 11.15, "density_g_per_cm3": 7.46, "band_gap_eV": 5.97, "least_direct_gap_eV": 6.06, "magnetic_order_without_4f_moments": "antiferromagnetic", "net_spin_moment_without_4f_moments_μB_per_formula_unit": 0.0, "largest_atomic_spin_moment_without_4f_moments_μB": 2.42}, "notes_on_the_results": {"notes": ["Relaxed SmCrO₃: space group Pnma, 20 atoms in the primitive cell, 11.15 Å³ per atom, 7.46 g/cm³", "Neighbours: Sm has 8 O at 2.30 to 2.67 Å [1 more O at 3.10 Å]. Cr has 6 O (4 at 1.97 and 2 at 1.98 Å) [CrO₆ octahedron]. O1 has 2 Cr at 1.97 Å (151° apart) and 2 Sm at 2.30 and 2.38 Å. O2 has 2 Cr at 1.97 and 1.98 Å (151° apart) and 3 Sm (1 at 2.34, 1 at 2.53 and 1 at 2.67 Å). The shortest Sm–Cr distance is 3.10 Å, Sm–Sm 3.73 Å and Cr–Cr 3.81 Å.", "Formation energy: −3.319 eV per atom, from rhombohedral Sm (space group R-3m), antiferromagnetic bcc Cr (space group Im-3m) and O₂ molecules.", "Holding 4f in the core can leave false steps in formation energy against La and Lu, which keep it in the valence. We haven't measured them in r²SCAN0. A frozen 4f shell overstates the lanthanides' contraction. In our r²SCAN tests against measured cells, insulators' volumes were typically 2% too large with Pr or Nd and 1 to 2% too small with Dy to Tm, against 0.5% too large with Y, La or Lu. Sm's empty 4f level may really lie below the conduction band, and narrow the gap.", "Magnetism: antiferromagnetic, with no net moment. Spins are opposed in all of the Cr–Cr pairs at 3.81 Å and in all at 3.83 Å. The spins form alternating (110) layers, 2.2 Å apart. The pairs that O bridges at over 140° are Cr–O–Cr at 3.81 Å (151°) and 3.83 Å (151°), all opposed. The moments within atomic spheres, whose radii are about 0.4 of each atom's shortest bond and so grow with it, are Cr ±2.42 μB. Sm's 4f moment is left out, since its 4f electrons are held in the core. r²SCAN searched the magnetic orders from 18 collinear starts, and its best with opposed spins was then relaxed in r²SCAN0, as were parallel spins. In r²SCAN0 it lies 35 meV per Cr below them. In r²SCAN itself, the best order with opposed spins lies 48 meV per Cr below parallel spins.", "r²SCAN had relaxed the crystal to 11.28 Å³ per atom.", "Band gap (r²SCAN0): 5.97 eV, indirect, from the zone-boundary point k = (0.5, 0, 0.5) to Γ. The least direct gap is 6.06 eV, at the zone-boundary point k = (0.5, 0, 0.5). On this structure r²SCAN's gap is 2.50 eV, and its least direct gap is 2.55 eV. Here k is in the reciprocal axes of the conventional cell."]}, "run_times": {"this_calculation": ["The learned potential PET-OMat, first guess at the structure, which DFT may not use (20 atoms): 10 s on 4 vCPUs (AMD EPYC).", "Our DFT code, r²SCAN single point, 19 runs: from 8 s (20 atoms, 36 k-points, light settings) to 46 s (40 atoms, 18 k-points, spin-polarised, light settings) on 4 vCPUs, summing to 7.4 min.", "Our DFT code, r²SCAN single point, 9 runs (spin-polarised): from 12 s (40 atoms, 16 k-points, light settings) to 26 s (20 atoms, 200 k-points) on 16 vCPUs, summing to 2.5 min.", "Our DFT code, r²SCAN relaxation, 2 runs (20 atoms, 36 k-points, spin-polarised, 5 steps): 11 to 14 s each on 16 vCPUs (AMD EPYC).", "Our DFT code, r²SCAN0 single point, 4 runs (20 atoms, 24 k-points, spin-polarised): 1.9 to 2.6 min each on 16 vCPUs, summing to 9.3 min.", "Our DFT code, PBEsol+U single point, 2 runs (20 atoms, 18 k-points, spin-polarised): 17 to 18 s each on 4 vCPUs (Intel Xeon).", "Our DFT code, r²SCAN0 relaxation, 2 runs (20 atoms, 24 k-points, spin-polarised, 6 steps): 8.5 to 8.9 min each on 16 vCPUs (AMD EPYC).", "Our DFT code, r²SCAN single point with band energies, 2 runs (20 atoms, 200 k-points, spin-polarised): 23 s (bands at 51 k-points) and 76 s (bands at 101 k-points) on 16 vCPUs (Intel Xeon).", "Our DFT code, r²SCAN0 single point with band energies (20 atoms, 32 k-points, bands at 3 k-points, spin-polarised): 3.2 min on 16 vCPUs (AMD EPYC).", "Together these used 9.8 vCPU-hours."]}}